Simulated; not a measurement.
{"material": "amorphous MgSiO₃ on monolayer MoS₂", "family": "amorphous insulators on monolayer channels", "design": {"channel": "MoS2", "host": "Si", "guest": "Mg", "share": 0.5, "nitrogen": 0}, "what": "one periodic stack of amorphous MgSiO₃ and monolayer MoS₂, with two interfaces", "formula": "Mg27Mo12H8O85S24Si27", "method": "A stack is periodic, with one perfect trigonal prismatic sheet of 12 formula units between the two faces of a film of the insulator. The film was melted and quenched alone by the learned potential PET-MAD, with every mass set to 25 u, and four hydrogens on each face, which extra anions balance (two H₂O in an oxide). Restraints kept it within 21 Å, the anions apart, and each hydrogen on an anion near its face. That potential, with D3's dispersion, laid the sheet on the film and set the stack's height. Then r²SCAN+rVV10 relaxed its atoms for up to about eight steps at Γ, and r²SCAN at one other k-point lined up the sheet and the film's middle by the potentials at their atoms. The insulator's edges are medians over 6 cells of the glass alone, which PET-MAD quenched and r²SCAN relaxed. They are from PBE0 with 1/ε∞ of exact exchange, in one snapshot of PET-MAD's zero-point and 300 K vibrations. The sheet is cut from the 2H crystal, as r²SCAN+rVV10 relaxes that. Its edges are the free sheet's in HSE06, each moved as spin–orbit coupling moves r²SCAN's. The code is our DFT code, but for the crystal, the spin–orbit shifts and the glass's ε∞, which are VASP's.", "check_against_measurements": {"summary": "This method failed its check, against 20 barriers for holes by photoemission on MoS₂ and WS₂ of one or more layers. A change of insulator was 1.31 eV off (root mean square), where 0.5 was allowed and predicting no change gives 1.28. The values were 1.0 eV off, and the worst, one each of TiO₂ and ZnO, 2.5 eV. Three changes of channel on silica were 0.95 eV off, against 0.57. Six conduction edges by internal photoemission were from 0.4 eV too low to 1.4 eV too high. These figures are from before hydrogen was tethered to the anions in the melt. The channel's gap, which the barrier for electrons subtracts, is unchecked, as are the density, the permittivity and the bonds.", "properties": {}}, "caveats": ["The barriers rest on the dipoles of the film's faces, which the potential and the assumed amount of hydrogen set, and the standard errors leave that out. The potential feels no long-range field, and nothing keeps a film unpolarised. So a stack's barriers are for the film's middle, between faces whose own can differ by 2 eV. An insulator that is grown on a sheet may meet it quite differently, and its screening of the sheet's gap isn't included.", "A stack has a gap if r²SCAN gives it over 0.3 eV at its one k-point. The others are averaged in, and the mean is unsound if they are the majority.", "By our own rule, a cell is partly crystallised if its cations' strongest Bragg peak is over half a perfect crystal's. Glassy ones have 0.15 to 0.4 of it, and some lie between.", "The hybrid's gaps of these glasses can miss those of real films by about 2 eV either way. Silica's is 9.9 eV against a measured 8.9 (Afanas'ev and Stesmans, 2000).", "The quick quench leaves defects in some films, such as molecules of water, or silicon with under four anions."], "against_photoemission": "This very pair wasn't compared. In the check's SiO₂ on monolayer MoS₂, the insulator's conduction edge over the channel's valence edge is 1.41 eV above one group's measured value. In the check's SiO₂ on multilayer MoS₂, the insulator's conduction edge over the channel's valence edge is 0.97 eV above one group's measured value. This design may miss by another amount.", "this_stack": {"electron_barrier_ev": 3.391, "hole_barrier_ev": 2.381, "r2scan_gap_at_one_k_point_ev": 1.585}, "mean_of_all_stacks": {"electron_barrier_ev": 2.913, "hole_barrier_ev": 2.859, "percent_with_a_gap": 100.0}, "partly_crystallised": false, "strongest_bragg_peak_of_the_cations": 0.193, "closest_pair_across_without_hydrogen": {"atoms": "S–O", "angstrom": 3.05}, "hydrogens_on_no_anion": 0, "oxygens_with_two_or_more_hydrogens": 0, "silicons_with_under_four_anions": 0, "quench_ps": 15.3, "structure_from_learned_potential": {"lattice_angstrom": [[11.0, 0.0, 0.0], [-5.5, 9.526, 0.0], [0.0, 0.0, 25.939]], "sites_fractional": [["Mo", 0.1804, 0.6863, 0.0534], ["S", 0.849, 0.3533, 0.9916], ["S", 0.8477, 0.3544, 0.1118], ["Mo", 0.3494, 0.0232, 0.053], ["S", 0.0166, 0.6883, 0.9921], ["S", 0.0124, 0.6863, 0.1124], ["Mo", 0.1817, 0.1882, 0.052], ["S", 0.8491, 0.8549, 0.9917], ["S", 0.8469, 0.8536, 0.1117], ["Mo", 0.349, 0.5214, 0.0526], ["S", 0.0147, 0.1877, 0.9922], ["S", 0.0141, 0.1871, 0.1121], ["Mo", 0.5171, 0.8542, 0.0529], ["S", 0.1821, 0.5215, 0.9932], ["S", 0.1812, 0.5195, 0.1128], ["Mo", 0.5148, 0.3535, 0.0515], ["S", 0.1825, 0.021, 0.9925], ["S", 0.1818, 0.0224, 0.1119], ["Mo", 0.6814, 0.6879, 0.0511], ["S", 0.3486, 0.3556, 0.9922], ["S", 0.3493, 0.3545, 0.112], ["Mo", 0.8478, 0.0206, 0.052], ["S", 0.5137, 0.6875, 0.992], ["S", 0.5165, 0.6874, 0.1122], ["Mo", 0.6816, 0.1871, 0.0519], ["S", 0.349, 0.8553, 0.9954], ["S", 0.3494, 0.8552, 0.1128], ["Mo", 0.8488, 0.5203, 0.0512], ["S", 0.5146, 0.1865, 0.9921], ["S", 0.5166, 0.1894, 0.1122], ["Mo", 0.0146, 0.8538, 0.0522], ["S", 0.6817, 0.5205, 0.9913], ["S", 0.682, 0.5211, 0.1098], ["Mo", 0.0145, 0.3537, 0.0523], ["S", 0.6813, 0.0202, 0.9922], ["S", 0.6828, 0.0219, 0.1124], ["O", 0.8116, 0.6189, 0.6732], ["O", 0.0808, 0.4423, 0.5499], ["Mg", 0.439, 0.0121, 0.7132], ["Mg", 0.1723, 0.7566, 0.7352], ["O", 0.5502, 0.7856, 0.7639], ["Mg", 0.038, 0.3462, 0.4043], ["O", 0.0126, 0.1293, 0.4413], ["Si", 0.8091, 0.5553, 0.7327], ["O", 0.0948, 0.7436, 0.4813], ["O", 0.1227, 0.947, 0.8517], ["Si", 0.8808, 0.9226, 0.5812], ["Mg", 0.7118, 0.4936, 0.6057], ["Si", 0.103, 0.0829, 0.8492], ["O", 0.1542, 0.7016, 0.5745], ["Mg", 0.3478, 0.4473, 0.3558], ["Si", 0.4916, 0.7719, 0.7066], ["O", 0.4324, 0.2782, 0.6885], ["O", 0.5522, 0.5354, 0.6035], ["O", 0.2902, 0.7839, 0.8842], ["O", 0.8226, 0.4153, 0.7214], ["O", 0.3949, 0.6295, 0.3788], ["Si", 0.468, 0.7485, 0.3346], ["O", 0.6711, 0.1789, 0.3463], ["O", 0.7961, 0.285, 0.2555], ["O", 0.8679, 0.7912, 0.2968], ["Mg", 0.7734, 0.4781, 0.483], ["O", 0.1623, 0.2451, 0.5535], ["Si", 0.8869, 0.006, 0.473], ["O", 0.6972, 0.6132, 0.4954], ["O", 0.157, 0.7812, 0.3854], ["O", 0.3429, 0.7282, 0.2946], ["O", 0.0939, 0.793, 0.6705], ["Si", 0.16, 0.6473, 0.8555], ["Mg", 0.7829, 0.9026, 0.3153], ["Mg", 0.2662, 0.5073, 0.8131], ["O", 0.7531, 0.2595, 0.8288], ["O", 0.8264, 0.0386, 0.7701], ["O", 0.9401, 0.3497, 0.3415], ["Mg", 0.5496, 0.9063, 0.4939], ["O", 0.1524, 0.0325, 0.385], ["O", 0.214, 0.2161, 0.8838], ["O", 0.3019, 0.3869, 0.7685], ["O", 0.2841, 0.1972, 0.4626], ["Si", 0.2227, 0.8041, 0.521], ["O", 0.3481, 0.7904, 0.4948], ["Si", 0.074, 0.6544, 0.4284], ["O", 0.1576, 0.9063, 0.3026], ["O", 0.1915, 0.302, 0.3867], ["O", 0.8147, 0.8669, 0.437], ["O", 0.9833, 0.4775, 0.6371], ["O", 0.947, 0.0537, 0.8623], ["O", 0.2724, 0.4425, 0.6153], ["O", 0.0407, 0.3277, 0.7846], ["O", 0.5437, 0.9035, 0.3616], ["Si", 0.2108, 0.4088, 0.5527], ["Mg", 0.4689, 0.8254, 0.8286], ["O", 0.6749, 0.9271, 0.8581], ["Mg", 0.8692, 0.0408, 0.6925], ["O", 0.5597, 0.7349, 0.4713], ["Mg", 0.6211, 0.6663, 0.7919], ["Si", 0.7313, 0.1784, 0.4715], ["O", 0.4612, 0.626, 0.8431], ["O", 0.6196, 0.8845, 0.6658], ["Mg", 0.1201, 0.2041, 0.6274], ["Mg", 0.6649, 0.6106, 0.2917], ["Si", 0.2153, 0.938, 0.3621], ["Mg", 0.3143, 0.0147, 0.8215], ["O", 0.2371, 0.6811, 0.7981], ["O", 0.3663, 0.8056, 0.7027], ["Si", 0.5442, 0.0473, 0.3761], ["O", 0.7509, 0.4953, 0.3318], ["O", 0.9916, 0.6535, 0.2615], ["Mg", 0.8102, 0.3894, 0.3823], ["O", 0.037, 0.886, 0.2145], ["Mg", 0.5809, 0.16, 0.5815], ["Mg", 0.5387, 0.6102, 0.5337], ["O", 0.8518, 0.2175, 0.683], ["Si", 0.5901, 0.8614, 0.6028], ["O", 0.4446, 0.2432, 0.5815], ["O", 0.4783, 0.2284, 0.8119], ["O", 0.709, 0.8351, 0.575], ["Mg", 0.9596, 0.7591, 0.827], ["O", 0.9519, 0.671, 0.7603], ["O", 0.4545, 0.7023, 0.5958], ["Si", 0.6861, 0.7078, 0.4493], ["O", 0.6835, 0.2417, 0.5168], ["O", 0.6621, 0.6272, 0.3953], ["Si", 0.5876, 0.1667, 0.8097], ["O", 0.2615, 0.9637, 0.7503], ["O", 0.4244, 0.0529, 0.6422], ["Si", 0.4338, 0.5622, 0.6286], ["O", 0.6376, 0.3783, 0.4204], ["Si", 0.9436, 0.7837, 0.6646], ["O", 0.8384, 0.0873, 0.3055], ["Si", 0.8196, 0.2209, 0.3069], ["O", 0.5707, 0.9722, 0.5703], ["Mg", 0.1429, 0.0311, 0.7158], ["O", 0.7071, 0.3186, 0.6292], ["Si", 0.84, 0.3499, 0.6643], ["Mg", 0.4679, 0.349, 0.7567], ["Si", 0.0178, 0.5356, 0.577], ["O", 0.1296, 0.1276, 0.7878], ["Mg", 0.2283, 0.9002, 0.617], ["O", 0.9084, 0.563, 0.4238], ["Mg", 0.8178, 0.2157, 0.7576], ["O", 0.5924, 0.7418, 0.3038], ["O", 0.1421, 0.5523, 0.4289], ["O", 0.4898, 0.0147, 0.838], ["O", 0.9228, 0.0521, 0.6185], ["O", 0.5011, 0.4342, 0.3353], ["Mg", 0.3383, 0.6287, 0.4541], ["O", 0.8567, 0.2911, 0.4385], ["O", 0.6081, 0.1318, 0.7504], ["O", 0.8755, 0.5238, 0.5541], ["O", 0.2122, 0.0864, 0.6379], ["O", 0.6894, 0.5269, 0.2311], ["Mg", 0.8027, 0.4586, 0.2628], ["O", 0.9372, 0.8977, 0.7015], ["Si", 0.0104, 0.814, 0.2715], ["Mg", 0.9475, 0.3914, 0.8458], ["O", 0.0025, 0.6194, 0.8579], ["Si", 0.1725, 0.1668, 0.4198], ["O", 0.9243, 0.8114, 0.6039], ["O", 0.584, 0.0647, 0.4388], ["O", 0.3873, 0.0229, 0.3658], ["O", 0.2631, 0.9565, 0.5438], ["O", 0.4537, 0.6125, 0.6882], ["O", 0.663, 0.5253, 0.7609], ["Si", 0.3867, 0.1813, 0.6388], ["O", 0.945, 0.9665, 0.5239], ["Mg", 0.2791, 0.1519, 0.5325], ["O", 0.1433, 0.4964, 0.8709], ["Si", 0.6297, 0.4699, 0.3743], ["O", 0.3341, 0.5042, 0.5131], ["O", 0.8056, 0.8055, 0.8185], ["O", 0.094, 0.199, 0.7025], ["Si", 0.137, 0.2683, 0.7589], ["Si", 0.8153, 0.9577, 0.8228], ["O", 0.77, 0.052, 0.489], ["H", 0.2616, 0.7167, 0.313], ["H", 0.1127, 0.981, 0.2117], ["H", 0.0741, 0.6583, 0.2466], ["H", 0.6763, 0.54, 0.1956], ["H", 0.4661, 0.6067, 0.8791], ["H", 0.295, 0.8032, 0.9211], ["H", 0.3119, 0.2434, 0.8818], ["H", 0.6831, 0.0094, 0.8748]]}, "structure_after_r2scan": {"lattice_angstrom": [[11.0, 0.0, 0.0], [-5.5, 9.526, 0.0], [0.0, 0.0, 25.939]], "sites_fractional": [["Mo", 0.2219, 0.7401, 0.0507], ["S", 0.8893, 0.4061, 0.9894], ["S", 0.8881, 0.4075, 0.1102], ["Mo", 0.3892, 0.0753, 0.0509], ["S", 0.0571, 0.7416, 0.9899], ["S", 0.0545, 0.7392, 0.1103], ["Mo", 0.2218, 0.2407, 0.0501], ["S", 0.8901, 0.9077, 0.9893], ["S", 0.8877, 0.9066, 0.1099], ["Mo", 0.389, 0.5739, 0.0502], ["S", 0.0553, 0.241, 0.9899], ["S", 0.0549, 0.2395, 0.1105], ["Mo", 0.5562, 0.9074, 0.0501], ["S", 0.2211, 0.5725, 0.9909], ["S", 0.2222, 0.5733, 0.1109], ["Mo", 0.5556, 0.4071, 0.0495], ["S", 0.2226, 0.074, 0.9903], ["S", 0.2213, 0.074, 0.1106], ["Mo", 0.7223, 0.7412, 0.049], ["S", 0.3884, 0.4073, 0.9896], ["S", 0.3896, 0.4073, 0.1102], ["Mo", 0.8889, 0.0737, 0.0498], ["S", 0.5543, 0.7405, 0.9894], ["S", 0.5566, 0.7407, 0.1101], ["Mo", 0.7219, 0.2404, 0.05], ["S", 0.3891, 0.9092, 0.9914], ["S", 0.3896, 0.9075, 0.1108], ["Mo", 0.8898, 0.574, 0.0492], ["S", 0.5549, 0.2398, 0.9897], ["S", 0.5567, 0.2423, 0.1106], ["Mo", 0.0553, 0.9067, 0.0503], ["S", 0.7225, 0.5739, 0.9889], ["S", 0.723, 0.575, 0.1085], ["Mo", 0.0551, 0.4065, 0.0506], ["S", 0.7223, 0.074, 0.9896], ["S", 0.7227, 0.0741, 0.1103], ["O", 0.8035, 0.6088, 0.6774], ["O", 0.0694, 0.4273, 0.5505], ["Mg", 0.422, 0.0011, 0.7153], ["Mg", 0.1611, 0.7443, 0.7392], ["O", 0.5419, 0.7741, 0.765], ["Mg", 0.0286, 0.3297, 0.4028], ["O", 0.0024, 0.1071, 0.4418], ["Si", 0.8016, 0.5453, 0.7368], ["O", 0.0858, 0.7286, 0.4807], ["O", 0.1172, 0.9698, 0.8575], ["Si", 0.865, 0.9032, 0.5819], ["Mg", 0.7089, 0.4933, 0.6059], ["Si", 0.0947, 0.1007, 0.848], ["O", 0.1452, 0.6878, 0.5745], ["Mg", 0.3375, 0.4259, 0.356], ["Si", 0.4803, 0.7602, 0.7081], ["O", 0.4085, 0.2467, 0.6926], ["O", 0.5414, 0.5244, 0.6053], ["O", 0.3052, 0.7442, 0.8904], ["O", 0.8126, 0.404, 0.723], ["O", 0.3845, 0.6086, 0.3788], ["Si", 0.4595, 0.7308, 0.3359], ["O", 0.6596, 0.158, 0.3461], ["O", 0.7806, 0.2659, 0.2547], ["O", 0.8582, 0.7741, 0.2941], ["Mg", 0.7613, 0.4579, 0.4836], ["O", 0.1505, 0.2297, 0.5522], ["Si", 0.876, 0.9852, 0.4735], ["O", 0.6842, 0.5934, 0.4963], ["O", 0.1451, 0.7599, 0.3844], ["O", 0.3355, 0.7174, 0.2966], ["O", 0.0839, 0.78, 0.6724], ["Si", 0.1517, 0.64, 0.8598], ["Mg", 0.773, 0.8855, 0.3119], ["Mg", 0.2503, 0.4931, 0.814], ["O", 0.7419, 0.2335, 0.8314], ["O", 0.8122, 0.0345, 0.7678], ["O", 0.9279, 0.3323, 0.3401], ["Mg", 0.5398, 0.8892, 0.494], ["O", 0.1407, 0.0109, 0.3847], ["O", 0.2014, 0.2468, 0.878], ["O", 0.2961, 0.3829, 0.7657], ["O", 0.2746, 0.1789, 0.4616], ["Si", 0.2136, 0.7895, 0.5206], ["O", 0.3385, 0.7745, 0.4945], ["Si", 0.063, 0.6359, 0.4285], ["O", 0.1491, 0.8868, 0.302], ["O", 0.1782, 0.2792, 0.3854], ["O", 0.8039, 0.8457, 0.4378], ["O", 0.9736, 0.4683, 0.6378], ["O", 0.938, 0.0814, 0.8583], ["O", 0.2613, 0.4277, 0.6149], ["O", 0.0369, 0.3201, 0.7822], ["O", 0.5357, 0.8836, 0.3646], ["Si", 0.1995, 0.3938, 0.5525], ["Mg", 0.4521, 0.808, 0.8296], ["O", 0.6627, 0.9238, 0.8575], ["Mg", 0.8585, 0.0315, 0.6921], ["O", 0.5487, 0.7166, 0.4712], ["Mg", 0.6174, 0.6609, 0.7954], ["Si", 0.7238, 0.1613, 0.4716], ["O", 0.4496, 0.6075, 0.8438], ["O", 0.6062, 0.8708, 0.6662], ["Mg", 0.1062, 0.1848, 0.6251], ["Mg", 0.6551, 0.592, 0.2918], ["Si", 0.2049, 0.9176, 0.3619], ["Mg", 0.3016, 0.0194, 0.8234], ["O", 0.2277, 0.6697, 0.8018], ["O", 0.3551, 0.7949, 0.7061], ["Si", 0.5343, 0.0279, 0.377], ["O", 0.7413, 0.4784, 0.3321], ["O", 0.9812, 0.6364, 0.2598], ["Mg", 0.7996, 0.3706, 0.3824], ["O", 0.0305, 0.8763, 0.2145], ["Mg", 0.573, 0.1502, 0.5816], ["Mg", 0.5269, 0.5943, 0.5343], ["O", 0.837, 0.2068, 0.6815], ["Si", 0.5763, 0.8475, 0.6033], ["O", 0.4323, 0.2285, 0.5829], ["O", 0.4729, 0.223, 0.8144], ["O", 0.6935, 0.8182, 0.5752], ["Mg", 0.9636, 0.7743, 0.8294], ["O", 0.9421, 0.6593, 0.7661], ["O", 0.4397, 0.6891, 0.5961], ["Si", 0.674, 0.6875, 0.4498], ["O", 0.6797, 0.229, 0.5168], ["O", 0.649, 0.6056, 0.396], ["Si", 0.5744, 0.1518, 0.8127], ["O", 0.2448, 0.951, 0.754], ["O", 0.4122, 0.0356, 0.6428], ["Si", 0.4208, 0.5502, 0.6292], ["O", 0.6266, 0.3567, 0.4199], ["Si", 0.9342, 0.7725, 0.6671], ["O", 0.8271, 0.0701, 0.3035], ["Si", 0.8064, 0.2025, 0.306], ["O", 0.5598, 0.9594, 0.5702], ["Mg", 0.1369, 0.0238, 0.7155], ["O", 0.6957, 0.3137, 0.6298], ["Si", 0.8288, 0.3422, 0.6643], ["Mg", 0.4599, 0.3409, 0.7575], ["Si", 0.0084, 0.5225, 0.5772], ["O", 0.1215, 0.1247, 0.7856], ["Mg", 0.218, 0.8815, 0.6173], ["O", 0.8971, 0.5438, 0.4243], ["Mg", 0.7982, 0.2083, 0.755], ["O", 0.5821, 0.7238, 0.3037], ["O", 0.1314, 0.5343, 0.4292], ["O", 0.469, 0.0002, 0.8406], ["O", 0.9081, 0.0346, 0.6183], ["O", 0.4909, 0.4136, 0.3347], ["Mg", 0.3279, 0.6116, 0.4539], ["O", 0.848, 0.2706, 0.4374], ["O", 0.5908, 0.1181, 0.7528], ["O", 0.867, 0.5121, 0.5542], ["O", 0.1979, 0.0674, 0.6366], ["O", 0.6777, 0.5086, 0.23], ["Mg", 0.7925, 0.4419, 0.2629], ["O", 0.9299, 0.8892, 0.7031], ["Si", 0.0026, 0.7978, 0.2704], ["Mg", 0.9429, 0.3142, 0.8491], ["O", 0.0331, 0.6769, 0.8697], ["Si", 0.1609, 0.1457, 0.4193], ["O", 0.9056, 0.791, 0.6061], ["O", 0.5745, 0.0494, 0.4396], ["O", 0.3768, 0.0017, 0.3661], ["O", 0.2538, 0.9412, 0.5438], ["O", 0.4386, 0.6007, 0.6886], ["O", 0.6548, 0.5159, 0.7638], ["Si", 0.3723, 0.1623, 0.6394], ["O", 0.932, 0.9454, 0.525], ["Mg", 0.2704, 0.1364, 0.5321], ["O", 0.1117, 0.4783, 0.871], ["Si", 0.6184, 0.4497, 0.3744], ["O", 0.3235, 0.4889, 0.5132], ["O", 0.804, 0.8138, 0.821], ["O", 0.0847, 0.1907, 0.6995], ["Si", 0.1336, 0.2647, 0.7545], ["Si", 0.8038, 0.9613, 0.8218], ["O", 0.7602, 0.0333, 0.4891], ["H", 0.2565, 0.7068, 0.3165], ["H", 0.1233, 0.955, 0.2098], ["H", 0.0685, 0.637, 0.2555], ["H", 0.6931, 0.5476, 0.196], ["H", 0.4527, 0.5902, 0.88], ["H", 0.3136, 0.8072, 0.9179], ["H", 0.2952, 0.2645, 0.8844], ["H", 0.659, 0.0042, 0.8707]]}, "definitions": "The barrier for holes is the channel's valence edge less the insulator's, and that for electrons is the insulator's conduction edge less the channel's. By our own rule, the glass's valence edge passes over one filled level for every 20 anions, which in oxides usually puts it 0.2 to 0.7 eV under the highest, and with nitrogen can put it further. Its conduction edge passes over up to as many empty levels that are spread over fewer than ten atoms.", "run_times": ["r²SCAN and HSE06 on the channel in our DFT code, 2 runs (3 to 12 atoms): 8 to 30 s each on 16 vCPUs (AMD EPYC, Intel Xeon).", "melt, quench and vibrations of the glass with PET-MAD, 6 runs (120 atoms): 3,242 to 4,259 s each on 4 vCPUs (AMD EPYC).", "r²SCAN relaxation of the glass in our DFT code, 6 runs (120 atoms): 161 to 710 s each on 16 vCPUs (Intel Xeon).", "levels of the glass in our DFT code, once with HSE06 and twice with dielectric-dependent PBE0, 6 runs (120 atoms): 285 to 844 s each on 16 vCPUs (AMD EPYC, Intel Xeon).", "melt and quench of the film with PET-MAD, 16 runs (147 atoms): 1,619 to 2,814 s each on 4 vCPUs (AMD EPYC).", "relaxation of the sheet on the film with PET-MAD and D3, 16 runs (183 atoms): 581 to 711 s each on 4 vCPUs (AMD EPYC).", "r²SCAN+rVV10 relaxation of the stack in our DFT code, 16 runs (183 atoms): 52 to 337 s each on 16 vCPUs (AMD EPYC, Intel Xeon)."]}